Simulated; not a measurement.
{"fragment": "NH2NH", "formula": "H3N2", "covered_by": "Cl*, 10 in the cell, or 8.9 a nm²", "face": "Mo(110)", "about": "Part of a network of reactions for the thermal atomic layer deposition of Mo on itself. The slab was cut from the crystal at rev-vdW-DF2's lattice (a = 3.149 Å), and is 6.7 Å thick, with its lowest 50% of atoms held. In rev-vdW-DF2's tests of this slab with Cl, CO and an adatom, a finer k-mesh than the energies' moved an energy of adsorption by up to 0.03 eV (1.5%), a wider cell (where the site was the same) by 0.02 eV (0.8%), and more held layers by 0.02 eV (0.9%), where the percentages are of those energies' mean size. ", "method": "Plane-wave PAW DFT in our DFT code. rev-vdW-DF2 made the structures and vibrations, from starts that learned potentials proposed, and r²SCAN+rVV10, optB88-vdW and RPBE are single points on those structures. optB88-vdW is close kin to rev-vdW-DF2, so their agreement shows little. RPBE has no dispersion, so it binds large fragments too weakly, to the slab and to each other. A star marks what is adsorbed. Energies are electronic, with no zero-point energy unless they say so. PET-MAD ran with D3 dispersion. The slab is Mo64, with its lowest 32 atoms held, in a cell of 1.12 nm² by 22.5 Å, with a dipole correction. Its k-mesh is 2×2 shifted for structures and 3×3 for energies, which are extrapolated from a Gaussian smearing of 0.2 eV. Each energy had a search for lower electronic states. rev-vdW-DF2's also tested for a magnet, and the other methods have spin only where it found one. In a bond or a structure the slab's atoms are marked (s) and the layer's (l), and z is from the slab's highest atom under the layer alone. Atoms count as bonded within 1.22 times the sum of their covalent radii plus 0.1 Å, and hollows of different stacking aren't told apart. Wavenumbers are with the slab held still, so by the reduced mass the stretch of a bond to one of its atoms is too low, by up to about half where that atom is much the lighter. The layer is held still too, so the stretch of a heavy atom's bond to one of its light atoms can be several times too low. The layer's copies are spectators, and whatever the equation names is added to them. Every structure has that same count, which stay whole on the slab but are arranged anew, and its energy is taken against the layer alone, as its own search arranged it, which needn't be the lowest way. What is added can squeeze the spectators into the rest of a small cell, which can cost more than on a wide face at this coverage. Only a metal atom that is added, bare or in a complex, may bond to spectators, and not if one of its ligands is their like. Any other bond to one counts as another species, and so as another step. Whether such a layer would form, or last at a process's temperature, isn't tested here.", "the_layer_alone_in_rev-vdW-DF2": {"copies_by_their_bonds": {"Cl to 3 Mo": 10}}, "known_errors": ["Against 9 binding energies of H, O and small molecules on Ru, Rh and Ir, derived from measurements, the mean absolute error was 0.33 eV (29% of the mean size) in rev-vdW-DF2, 0.49 (43%) in r²SCAN+rVV10, 0.33 (29%) in optB88-vdW and 0.29 (25%) in RPBE. In rev-vdW-DF2, all of them were too strong. RPBE's error is mostly that of NH₃ and two alkanes, which it binds too weakly or not at all. In rev-vdW-DF2, 7 differences between them of over 0.2 eV (0.61 on average) were 25% off, and 100% had the right sign. So rev-vdW-DF2 missed our pass mark (0.2 eV and 25%, with differences under 50% off and 85% right in sign). Trends between faces are barely tested. No measured case had a halogen, a precursor or a large ligand, or was on Mo or a compound.", "That check is of clean faces. Among spectators only two values were checked, water's binding among O on Ru and CO's barrier to burning among O on Rh (with 0.44 of a layer, against the measured 0.5), and the mean absolute error was 0.18 eV (20% of the mean size) in rev-vdW-DF2, 0.33 (37%) in r²SCAN+rVV10, 0.18 (21%) in optB88-vdW and 0.27 (30%) in RPBE. These are too few for a pass.", "A lower arrangement may exist. A fragment that is no step's reactant has seldom had such a start.", "Of 161 random states and tops on covered faces, a search twice as long from another seed found one lower by over 0.1 eV for 29 (18%), by 1.12 eV at most, and only a higher one for 25. It found one for 1 of the 2 that had none.", "In 14 random cases with no spin in the narrower cells, VASP's r²SCAN+rVV10 gave the saddles' heights over their two ends within 0.008 eV of this program's on average (1.0% of their mean size), and 0.04 eV at worst."], "search": "The learned potential PET-MAD relaxed 72 starts, and then 32 changes to the lowest. Another learned potential relaxed the lowest again. DFT relaxed 5 of the proposed structures.", "reaction": "2 NH3(g) → NH2NH* + 1.5 H2(g)", "its_energy_eV": {"covered": {"rev-vdW-DF2": 1.13, "r²SCAN+rVV10": 1.19, "optB88-vdW": 1.15, "RPBE": 2.53, "range": "1.40 eV, 93% of their mean size (0.06 eV without RPBE)", "signs": "agree"}, "clean": {"rev-vdW-DF2": -0.38, "r²SCAN+rVV10": -0.35, "optB88-vdW": -0.4, "RPBE": 0.56}}, "rise_from_the_clean_face_eV": {"rev-vdW-DF2": 1.51, "r²SCAN+rVV10": 1.54, "optB88-vdW": 1.55, "RPBE": 1.97, "range": "0.46 eV, 28% of their mean size (0.04 eV without RPBE)", "signs": "agree"}, "in_rev-vdW-DF2": {"bonded": "N to 2 Mo; N to 1 Mo", "bonded_on_the_clean_face": "N to 2 Mo; N to 1 Mo", "bonds_to_the_slab_Å": {"N1–Mo(s)": [2.13, 2.13], "N3–Mo(s)": [2.29]}, "own_bonds_Å": {"N1–H2": 1.03, "N1–N3": 1.44, "N3–H4": 1.03, "N3–H5": 1.03}, "bader_charge_e": -0.4, "bader_charges_e": {"N1": -0.79, "H2": 0.36, "N3": -0.73, "H4": 0.39, "H5": 0.37}, "work_function_eV": {"the_layer_alone": 4.63, "with_it": 4.28}, "wavenumbers_cm-1": "227 246 372 450 504 637 790 959 1071 1198 1342 1567 3236 3260 3318", "to_the_nearest_spectators_Å": ["H4–Cl(l) 2.41", "H5–Cl(l) 2.43", "N1–Cl(l) 2.91"], "structure_Å": "N1 0.00 0.00 1.54; H2 -0.06 0.60 2.37; N3 -0.15 -1.38 1.90; H4 -1.03 -1.54 2.42; H5 0.64 -1.71 2.47; Mo(s) -1.21 0.50 -0.14; Mo(s) 1.47 0.45 0.06; Mo(s) -0.30 -2.03 -0.29; Cl(l) -2.54 -3.37 2.02; Cl(l) 1.87 -3.63 1.61; Cl(l) -2.57 1.34 1.83"}, "run_times": ["a search for a fragment's layers with the learned potential PET-MAD (80 atoms): 1,005 s on 16 vCPUs (AMD EPYC).", "anneals by molecular dynamics, and relaxations with a learned potential, and not DFT (74 atoms): 76 s on one shared H100.", "relaxations with a learned potential, and not DFT, 2 runs (74 to 79 atoms): 2 s each on one shared H100.", "rev-vdW-DF2 relaxation of a slab in our DFT code, 10 runs (74 to 79 atoms): 46 to 566 s each on 16 vCPUs (AMD EPYC, Intel Xeon).", "rev-vdW-DF2 single point on a slab in our DFT code, with a search for lower electronic states, 3 runs (74 to 79 atoms): 24 to 633 s each on 16 vCPUs (AMD EPYC, Intel Xeon).", "a search for a fragment's poses with the learned potential PET-MAD (69 atoms): 88 s on 16 vCPUs (AMD EPYC).", "a search for a fragment's poses among spectators with the learned potential PET-MAD (79 atoms): 263 s on 16 vCPUs (Intel Xeon).", "r²SCAN+rVV10 single point on a slab in our DFT code, with a search for lower electronic states, 2 runs (74 to 79 atoms): 142 to 327 s each on 16 vCPUs (AMD EPYC, Intel Xeon).", "optB88-vdW single point on a slab in our DFT code, with a search for lower electronic states, 2 runs (74 to 79 atoms): 40 to 83 s each on 16 vCPUs (AMD EPYC, Intel Xeon).", "RPBE single point on a slab in our DFT code, with a search for lower electronic states, 2 runs (74 to 79 atoms): 28 to 136 s each on 16 vCPUs (AMD EPYC, Intel Xeon).", "rev-vdW-DF2 force constants of an adsorbate by finite differences in our DFT code (79 atoms): 464 s on 16 vCPUs (AMD EPYC)."]}